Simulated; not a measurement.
{"formula": "Ti4MoIr5", "space_group": "P4/mmm", "property": "Bader charges", "method": {"name": "r²SCAN, with Bader's analysis of the density", "program": "our DFT code", "known_error": "In our tests on over 100 crystals, our DFT code's and VASP's mean charges of an element differed by 0.01 e in the median, and by about 0.3 e at most, in perchlorates, where our DFT code's match a calculation with all the electrons."}, "notes": ["Sites are numbered by element in the order of the structure's list, and are given only where an element's atoms differ by 0.05 e or more.", "A Bader charge is not an oxidation state: in a salt it's usually smaller, and in an alloy it also counts how the atoms share the space.", "Our own script averages the atoms' charges, and gives any maximum of the density on a bond between two like atoms of a non-metal or metalloid to those atoms.", "Electrons between the atoms, as in an electride, count as an atom's unless the density has a maximum there.", "The values leave out spin–orbit coupling."], "values": {"mean_charges_e": {"Ti": 1.53, "Mo": 0.89, "Ir": -1.4}, "charges_of_unlike_sites_e": {"Ir1": -1.52, "Ir2": -1.22, "Ir3": -1.52}, "mean_basin_volumes_Å3": {"Ti": 8.9, "Mo": 13.2, "Ir": 19.9}}, "structure": {"cell": {"a": 2.877, "c": 17.921}, "sites": [["Ti", "2g", 0, 0, 0.2041], ["Ti", "2g", 0, 0, 0.4014], ["Mo", "1a", 0, 0, 0], ["Ir", "1d", 0.5, 0.5, 0.5], ["Ir", "2h", 0.5, 0.5, 0.1048], ["Ir", "2h", 0.5, 0.5, 0.3033]], "relaxed_in": "r²SCAN", "starting_structure": "a calculated one from the Alexandria database"}, "ground_state": {"method": "r²SCAN", "program": "our DFT code", "energy_above_hull_meV_per_atom": 93, "magnetic_order": "none"}, "run_times": {"this_property": ["Our DFT code, r²SCAN single point with Bader charges (10 atoms, 576 k-points): 42 s on 4 vCPUs (Intel Xeon)."]}}